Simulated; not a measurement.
{"formula": "TiW7", "space_group": "Im-3m", "property": "phonon spectrum", "method": {"name": "harmonic phonons by finite displacements in r²SCAN", "program": "The DFT code for the forces and phonopy 4.13 for the interpolation, with our own scripts for the force constants and sums", "known_error": "In our tests on crystals that r²SCAN makes metals without moments, the entropy at 298 K was typically 2% from the measured one and at worst 13% too low (13 crystals), the highest optical frequency at Γ, without any longitudinal shift, typically 4% and at worst 14% (14), and the zone's boundary wasn't tested."}, "notes": ["The force constants are from frozen waves at 3 distinct wavevectors, on a superlattice that is at least 10 Å across.", "The electrons are smeared by 0.15 eV, which weakens any anomaly that comes from the Fermi surface.", "The sums over the modes are given whether or not the crystal survives to each temperature, and leave out anharmonicity, thermal expansion and the electrons' part.", "The k-points can move a metal's low modes far: in our tests a denser mesh raised one by half in one metal, and made a large imaginary one real in another.", "An instability that the Fermi surface causes between the calculated wavevectors could be missed, as could a weak one to a uniform strain.", "The Debye temperature is that of a Debye spectrum with the same mean frequency, and can lie far from the usual one, which rests on the sound waves.", "The dispersion's lines are in the reciprocal axes of the conventional cell, and run from Γ up to the wave that doubles the primitive cell. A point with * is interpolated, which is least sure for the lowest branches, and can make a real mode imaginary.", "The values leave out spin–orbit coupling."], "values": {"has_imaginary_modes": false, "highest_frequency_cm-1": 316, "optical_frequencies_at_gamma_cm-1": [149, 149, 152, 152, 152, 152, 152, 152, 165, 165, 165, 165, 202, 202, 202, 212, 212, 212, 316, 316, 316], "frequencies_at_zone_boundary_cm-1": {"N": [98, 102, 103, 112, 151, 152, 155, 162, 163, 163, 166, 166, 167, 169, 175, 181, 184, 196, 201, 201, 207, 287, 304, 311], "H": [129, 129, 129, 129, 129, 129, 131, 131, 131, 143, 143, 143, 175, 175, 175, 195, 195, 195, 196, 203, 203, 288, 288, 288]}, "dispersion_cm-1": {"(ζ, 0, 0)": {"ζ = 0": [0, 0, 0, 149, 149, 152, 152, 152, 152, 152, 152, 165, 165, 165, 165, 202, 202, 202, 212, 212, 212, 316, 316, 316], "ζ = 1/4*": [33, 33, 74, 146, 151, 151, 151, 153, 153, 153, 154, 163, 163, 164, 172, 197, 197, 205, 209, 210, 210, 311, 313, 313], "ζ = 1/2*": [67, 67, 133, 139, 145, 146, 146, 150, 150, 151, 156, 164, 164, 168, 183, 183, 186, 204, 204, 204, 210, 300, 303, 303], "ζ = 3/4*": [101, 101, 132, 134, 136, 136, 140, 140, 140, 148, 160, 160, 173, 173, 173, 177, 194, 198, 198, 202, 209, 291, 292, 292], "ζ = 1": [129, 129, 129, 129, 129, 129, 131, 131, 131, 143, 143, 143, 175, 175, 175, 195, 195, 195, 196, 203, 203, 288, 288, 288]}, "(ζ, ζ, 0)": {"ζ = 0": [0, 0, 0, 149, 149, 152, 152, 152, 152, 152, 152, 165, 165, 165, 165, 202, 202, 202, 212, 212, 212, 316, 316, 316], "ζ = 1/8*": [24, 29, 50, 148, 149, 150, 152, 152, 153, 153, 155, 163, 165, 166, 167, 199, 201, 202, 210, 211, 211, 313, 315, 316], "ζ = 1/4*": [48, 57, 97, 140, 141, 150, 152, 154, 156, 158, 159, 163, 165, 167, 172, 192, 198, 202, 205, 207, 209, 303, 310, 314], "ζ = 3/8*": [74, 83, 124, 127, 136, 151, 152, 156, 160, 161, 163, 166, 168, 173, 176, 183, 190, 199, 202, 203, 207, 292, 306, 312], "ζ = 1/2": [98, 102, 103, 112, 151, 152, 155, 162, 163, 163, 166, 166, 167, 169, 175, 181, 184, 196, 201, 201, 207, 287, 304, 311]}, "(ζ, ζ, ζ)": {"ζ = 0": [0, 0, 0, 149, 149, 152, 152, 152, 152, 152, 152, 165, 165, 165, 165, 202, 202, 202, 212, 212, 212, 316, 316, 316], "ζ = 1/4*": [68, 68, 113, 143, 143, 143, 148, 148, 152, 160, 166, 166, 169, 169, 175, 192, 197, 197, 203, 203, 208, 299, 310, 310], "ζ = 1/2*": [127, 127, 129, 129, 129, 134, 134, 134, 166, 171, 171, 171, 175, 185, 185, 185, 189, 189, 195, 195, 195, 301, 301, 301], "ζ = 3/4*": [113, 113, 118, 120, 120, 123, 161, 161, 161, 164, 164, 167, 171, 171, 171, 180, 185, 185, 200, 207, 207, 292, 292, 304], "ζ = 1": [129, 129, 129, 129, 129, 129, 131, 131, 131, 143, 143, 143, 175, 175, 175, 195, 195, 195, 196, 203, 203, 288, 288, 288]}}, "density_of_states": {"bin_width_cm-1": 20, "percent_of_modes": [0, 0, 1, 2, 3, 5, 9, 19, 24, 13, 12, 0, 0, 0, 5, 7]}, "mean_frequency_cm-1": 177, "mean_frequency_by_element_cm-1": {"Ti": 289, "W": 161}, "debye_temperature_of_the_mean_frequency_K": 340, "widest_gap_cm-1": 75, "branch_groups": [{"branches": 21, "range_cm-1": [0, 212], "kinetic_energy_percent": {"W": 99}}, {"branches": 3, "range_cm-1": [287, 316], "kinetic_energy_percent": {"Ti": 92}}], "zero_point_energy_meV_per_atom": 32.9, "vibrational_free_energy_meV_per_atom": {"50 K": 33, "100 K": 30, "200 K": 13, "298 K": -14, "600 K": -140, "1000 K": -367}, "vibrational_entropy_J_per_K_mol_atoms": {"50 K": 1.9, "100 K": 9.0, "200 K": 22.0, "298 K": 31.0, "600 K": 47.9, "1000 K": 60.5}, "isochoric_heat_capacity_J_per_K_mol_atoms": {"50 K": 5.4, "100 K": 15.1, "200 K": 21.6, "298 K": 23.4, "600 K": 24.5, "1000 K": 24.8}, "isochoric_specific_heat_at_298_K_J_per_g_K": 0.14, "mean_on_site_force_constant_N_per_m": {"Ti": 241, "W": 296}, "rms_displacement_along_one_axis_at_298_K_Å": {"Ti": 0.054, "W": 0.047}, "rms_displacement_along_one_axis_at_0_K_Å": {"Ti": 0.036, "W": 0.025}}, "structure": {"cell": {"a": 6.325}, "sites": [["Ti", "2a", 0, 0, 0], ["W", "6b", 0, 0.5, 0.5], ["W", "8c", 0.25, 0.25, 0.25]], "relaxed_in": "r²SCAN", "starting_structure": "an ordered model of a disordered alloy, made by putting other elements into a structure from the Materials Project or the Crystallography Open Database and relaxing it with the learned potential PET-OMat"}, "ground_state": {"method": "r²SCAN", "program": "dft", "energy_above_hull_meV_per_atom": 7, "magnetic_order": "none"}, "notes_on_the_results": {"notes": ["The zone's boundary is listed only where a wave doubles the cell. The softest mode there has 100% of its kinetic energy on W, and moves the atoms mostly across the wavevector. W moves furthest.", "The remaining notes are on the crystal's structure and ground state.", "The crystal lies 7 meV per atom above another structure of this formula, one from OQMD in space group P4/mmm."]}, "run_times": {"this_property": ["r²SCAN single point (8 atoms, 864 k-points): 12 s on 4 vCPUs (AMD EPYC).", "r²SCAN single point, 9 runs: from 24 s (8 atoms, 864 k-points) to 71 s (16 atoms, 432 k-points) on 16 vCPUs (AMD EPYC), summing to 7.2 min.", "phonopy, phonon spectrum and thermal properties from given force constants (8 atoms): 1 s on 4 vCPUs (Intel Xeon).", "phonopy, phonon density of states from given force constants (8 atoms): 2 s on 4 vCPUs (AMD EPYC).", "phonopy, phonon dispersion from given force constants (8 atoms): 2 s on 4 vCPUs (AMD EPYC).", "Together these used 1.9 vCPU-hours."]}}